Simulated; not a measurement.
{"series": "Guests put into the same voids of amorphous WN, in which only the guest changes", "guest": "W", "host": "amorphous WN", "what": "One extra W atom, put in turn into each cell's roomiest void and the roomiest that lies 4.5 Å or more from that, and the lowest way that was found out of the place in which it comes to rest. That can be the site of a host atom, which it has pushed away. These are single hops, often uphill or with neighbours moving too, and not a path across the film.", "method": "Plane-wave PAW DFT in our DFT code, in neutral cells at the host's own lattice, with a Gaussian smearing of 0.1 eV and no vibrational terms. r²SCAN relaxed the atoms to about 0.025 eV/Å, and ran climbing-image elastic bands to 0.06, at the one k-point (¼, ¼, ¼) and without the program's default test that a top has only one unstable direction. Its energies are single points with a search for lower electronic states, on a shifted 2×2×2 mesh, with a smooth cutoff centred on 510 eV, and are extrapolated to no smearing. PBEsol and RPBE have the same structures, scaled to the host's volume in that functional, with no relaxation or search of their own, so a very low barrier can come out negative. They start from r²SCAN's state, or for a foreign guest from V to Ni afresh, with a moment on it.", "search": "The learned potential PET-MAD-S 1.6 let the guest fall, up to six times, to any lower state that it found within 2 Å or behind a barrier under 0.3 eV. It then pulled it in up to 16 directions until it rested in a well 2 Å or more away, and relaxed up to six of those paths. r²SCAN ran up to four of the lowest. From r²SCAN's start, another learned potential then made bands to up to 32 points around the guest, and r²SCAN ran up to three of the lowest. Where r²SCAN met a lower start, both searches proposed again from there, for up to six rounds in all. r²SCAN's lowest band from the last start that moves the guest 1.8 Å or more is given, with any that ends in a well preferred. In 1 of the voids a like guest's result pointed to a much lower path or site, so its path, or its whole structure with this guest in its place, was tried too, with more rounds from any lower start. ", "definitions": "The solution energy is the cell's with the guest, less the host's and that of an atom of the guest's element. Where the host relaxed to a lower state once the guest was taken out, that state is the reference (host_settled_by_eV). The barrier is the path's top over its start, and the top over the element is the sum of those two. Any settling of the glass along the path counts in its top and end. Where the guest's resting place includes the chief moves of a still lower state, which the same cell reached once a guest was taken out in another run, that one is the reference (host_settled_in_another_run_by_eV). An element's reference is its crystal, relaxed in each functional: body-centred cubic W. A rate is (kT/h) exp(−barrier/kT), with that prefactor assumed, for a guest that is already at the start. It ignores the hop back, and so is no rate of diffusion. Neighbours lie within 0.45 Å of the sum of the two covalent radii. Charges and volumes are Bader's, and are null where the program warned of unstable basins at or beside the guest, and for Be, whose charges proved erratic. Moments are Hirshfeld's, and in a host that is otherwise no magnet a small one on the cell alone may be an artefact. atoms_near lists those within 3.6 Å of the guest, by their x, y and z from it in Å. band is at the one k-point, and gives each image's distance of the guest from its start in Å, and its energy in eV. Of the other bands, an unfinished one was usually stopped as too high, so its top is no saddle, and one to no well ends under 0.05 eV below its top. band's_warnings are the program's own codes. estimated_change_at_a_relaxed_volume_eV comes from the pressures and the bulk modulus, and isn't included in any value.", "lab_check": "This missed its check. It rests on three loose measurements of Cu's activation energy, with a mark of 25% on average. The last probably includes the energy of solution, and our mean top over the element is 58% under it. We found no value that we could use for amorphous Ta–N, Ta–Si–N, Ti–Si–N, W–N or a carbide. In 32 scored cases in metallic glasses the same barrier was on average 53% off, and too low in all. So these single hops' barriers and rates shouldn't be taken for those of long-range diffusion. No solution energy was checked.", "known_errors": "Sites differ, so in nitrides and carbides a case's mean solution energy has a standard error of about 0.24 eV (34% of its typical size), and its mean barrier one of 0.23 eV (18%). In other hosts those are 0.16 eV (26%) and 0.18 eV (16%). A missed path leaves a barrier too high, and a missed site leaves a solution energy too high and usually its barrier too low. A settling of the glass that no run exposed counts as binding, and leaves a solution energy too low. The later rounds of the search lowered the first round's top by over 0.1 eV in 161 of 791 voids. In 5% of hops the motion across the top is chiefly the host's, so the barrier of the guest's own step may differ. In 15 cases, a search twice as hard from another seed moved 90 solution energies by a mean of 0.24 eV (31% of their mean size): 22 down and 14 up by over 0.1 eV, and at worst by 2.0. It moved 88 barriers by a mean of 0.29 eV (22% of their mean size): 22 down and 24 up by over 0.1 eV, and at worst by 2.5. It moved those 15 cases' mean barriers by a mean of 0.16 eV (12% of their mean size). Going from the one k-point to the mesh moved 1309 barriers of voids and vacancies by a mean of 0.05 eV (5% of their mean size), and a 3×3×3 mesh then moved 16 voids' barriers by a mean of 0.02 eV (1% of their mean size). VASP's r²SCAN, on the same structures, differed from 23 barriers by a mean of 0.005 eV (0.5% of their mean size). The test of a top's order left 13 voids' barriers unchanged, 12 of them in metallic glasses. Three more, in trial cells of nitrides, gave no comparison, as the repeat found a lower start. No larger cell was tried.", "the_host": {"cells": "3 periodic cells with no surface, chosen from four or five for a low energy and no strong Bragg peak, though so small a cell can be partly ordered or demixed. Learned potentials quenched them from the melt (NEP89, under 1 GPa, at about 200 and 500 K/ps; PET-MAD-S 1.6 at about 300 K/ps), with springs to keep hot anions from pairing. The learned PET-MAD-S 1.6 annealed each briefly and kept whichever of 360 or more local disturbances, swaps of unlike atoms among them, lowered it, and r²SCAN relaxed it to about zero stress. Such a glass can still settle further, and a deposited film can be more porous, less pure or crystalline.", "atoms_in_a_cell": {"N": 56, "W": 56}, "in_r²SCAN_without_spin": {"density_g_cm3": 14.01, "one_cell's_rough_bulk_modulus_GPa": 280, "states_at_the_Fermi_level_per_eV_and_atom": 0.3, "mean_Bader_charges_e": {"N": -1.47, "W": 1.47}}}, "over_the_voids": {"solution_energy_eV": {"count": 6, "mean": {"r²SCAN": 0.59, "PBEsol": 0.14, "RPBE": 0.8}, "r²SCAN's_range": [-0.27, 1.62], "r²SCAN's_standard_error": 0.26, "methods'_agreement_beyond_0.05_eV": {"on_each_member's_sign": {"agree": 4, "disagree": 1, "too_close_to_tell": 1}, "on_each_pair's_order": {"agree": 14, "disagree": 1}}}, "barrier_eV": {"count": 6, "mean": {"r²SCAN": 1.53, "PBEsol": 1.38, "RPBE": 1.41}, "r²SCAN's_range": [1.34, 1.72], "r²SCAN's_standard_error": 0.07, "methods'_agreement_beyond_0.05_eV": {"on_each_member's_sign": {"agree": 6, "disagree": 0}, "on_each_pair's_order": {"agree": 8, "disagree": 4, "too_close_to_tell": 3}}}, "top_over_the_element_eV": {"count": 6, "mean": {"r²SCAN": 2.13, "PBEsol": 1.52, "RPBE": 2.21}, "r²SCAN's_range": [1.17, 2.96], "r²SCAN's_standard_error": 0.24, "methods'_agreement_beyond_0.05_eV": {"on_each_member's_sign": {"agree": 6, "disagree": 0}, "on_each_pair's_order": {"agree": 13, "disagree": 2}}}}, "voids": [{"cell": 1, "solution_energy_eV": {"r²SCAN": 0.68, "PBEsol": 0.06, "RPBE": 0.84}, "barrier_eV": {"r²SCAN": 1.7, "PBEsol": 2.26, "RPBE": 1.96}, "top_over_the_element_eV": {"r²SCAN": 2.37, "PBEsol": 2.32, "RPBE": 2.8}, "end_over_start_eV": {"r²SCAN": 0.35, "PBEsol": 0.7, "RPBE": 0.46}, "log10_of_the_hop's_rate_per_s": {"100 °C": {"r²SCAN": -10.0, "PBEsol": -17.7, "RPBE": -13.6, "spread": 7.7}, "400 °C": {"r²SCAN": 0.4, "PBEsol": -3.8, "RPBE": -1.5, "spread": 4.2}}, "in_r²SCAN": {"start's_distance_from_the_void_Å": 0.3, "at_the_start": {"neighbours": {"N": {"count": 5, "shortest_Å": 2.04, "mean_Å": 2.12}, "W": {"count": 9, "shortest_Å": 2.8, "mean_Å": 2.98}}, "charge_e": 1.52, "volume_Å³": 12.7, "moment_μB": 0.0, "atoms_near": "N -1.22 -1.20 1.12; N -0.75 1.61 1.11; N 0.56 1.37 -1.52; N -0.81 -1.23 -1.53; N 1.42 -0.62 1.56; W 0.30 -2.39 1.43; W 0.94 -0.78 -2.52; W 0.70 1.19 2.48; W -2.54 -1.28 -0.37; W 0.83 2.74 0.15; W -2.37 1.86 -0.03; W -1.39 1.25 -2.59; W -2.12 0.08 2.41; W 2.65 1.10 -1.51; N -2.94 0.47 -1.49; N 2.71 -1.00 -1.65; N 0.80 -3.42 0.02; N -0.39 -0.34 3.48"}, "host_atoms_displaced_over_1_Å_at_the_start": {}, "rise_in_the_cell's_pressure_on_insertion_GPa": 0.94, "estimated_change_at_a_relaxed_volume_eV": {"solution_energy": -0.01, "barrier": -0.01}, "at_the_top": {"neighbours": {"N": {"count": 5, "shortest_Å": 1.97, "mean_Å": 2.21}, "W": {"count": 9, "shortest_Å": 2.68, "mean_Å": 3.18}}, "charge_e": 1.57, "volume_Å³": 13.9, "moment_μB": 0.0, "atoms_near": "N -0.03 -1.23 1.53; N 0.93 0.43 -1.93; N -0.60 -2.01 -0.77; N -2.27 -0.16 0.50; N 2.25 -0.60 0.23; W 2.03 1.05 1.40; W -1.85 -2.03 0.77; W -0.63 2.17 1.76; N -2.25 -0.07 -2.16; W 0.17 0.08 3.19; W 2.02 -1.70 1.94; W 2.85 -0.52 -1.64; N 2.43 2.27 -0.31; N -0.94 2.55 -1.94; W 1.09 2.49 -1.97; W -0.69 0.69 -3.29; N -1.71 0.85 2.95"}, "moving_most_across_the_top": "N, 2.3 Å from the guest", "at_the_end": {"neighbours": {"N": {"count": 4, "shortest_Å": 1.96, "mean_Å": 2.09}, "W": {"count": 6, "shortest_Å": 2.59, "mean_Å": 2.96}}, "charge_e": 1.51, "volume_Å³": 14.2, "moment_μB": 0.0}, "jump_Å": 2.31, "neighbours_left_behind": 10, "other_atoms_that_moved_over_1_Å": ["N 2.5", "W 1.5", "N 1.2", "N 1.2", "N 1.0"], "band": [[0.0, 0.0], [1.2, 1.27], [1.4, 0.58], [1.6, 1.32], [2.0, 1.61], [2.1, 1.22], [2.3, 0.19]], "other_bands'_tops_eV": ["1.67", "1.67", "1.64 (to no well)", "1.93 (unfinished)", "3.48 (unfinished)"], "moved_with_spin": false, "rise_in_the_cell's_pressure_from_start_to_top_GPa": 0.24}}, {"cell": 1, "solution_energy_eV": {"PBEsol": 0.42, "RPBE": 0.98}, "barrier_eV": {"r²SCAN": 1.37, "PBEsol": 1.2, "RPBE": 1.48}, "top_over_the_element_eV": {"PBEsol": 1.62, "RPBE": 2.46}, "end_over_start_eV": {"r²SCAN": 0.15, "PBEsol": -0.04, "RPBE": 0.25}, "log10_of_the_hop's_rate_per_s": {"100 °C": {"r²SCAN": -5.6, "PBEsol": -3.3, "RPBE": -7.1, "spread": 3.8}, "400 °C": {"r²SCAN": 2.9, "PBEsol": 4.2, "RPBE": 2.0, "spread": 2.2}}, "host_settled_in_another_run_by_eV": {"r²SCAN": 0.18}, "in_r²SCAN": {"start's_distance_from_the_void_Å": 1.4, "at_the_start": {"neighbours": {"N": {"count": 5, "shortest_Å": 2.06, "mean_Å": 2.15}, "W": {"count": 6, "shortest_Å": 2.53, "mean_Å": 2.82}}, "charge_e": 1.45, "volume_Å³": 13.1, "moment_μB": 0.0}, "host_atoms_displaced_over_1_Å_at_the_start": {"N": 3}, "rise_in_the_cell's_pressure_on_insertion_GPa": 1.95, "estimated_change_at_a_relaxed_volume_eV": {"solution_energy": -0.05, "barrier": 0.04}, "at_the_top": {"neighbours": {"N": {"count": 5, "shortest_Å": 1.98, "mean_Å": 2.26}, "W": {"count": 6, "shortest_Å": 2.63, "mean_Å": 2.93}}, "charge_e": 1.4, "volume_Å³": 14.3, "moment_μB": 0.0}, "moving_most_across_the_top": "the guest", "at_the_end": {"neighbours": {"N": {"count": 5, "shortest_Å": 1.98, "mean_Å": 2.09}, "W": {"count": 8, "shortest_Å": 2.78, "mean_Å": 3.07}}, "charge_e": 1.77, "volume_Å³": 13.1, "moment_μB": 0.0}, "jump_Å": 2.04, "neighbours_left_behind": 5, "other_atoms_that_moved_over_1_Å": ["W 1.1"], "band": [[0.0, 0.0], [0.0, 0.19], [0.0, 0.16], [0.1, 0.17], [0.1, 0.5], [0.1, 0.82], [0.7, 1.27], [1.1, 0.78], [1.6, 0.5], [2.1, 0.04], [2.0, 0.0]], "other_bands'_tops_eV": ["1.47 (unfinished)", "1.90 (unfinished)", "2.00 (unfinished)", "2.03 (unfinished)"], "proposed_paths_that_gave_no_band": 1, "moved_with_spin": false, "rise_in_the_cell's_pressure_from_start_to_top_GPa": -1.0}}, {"cell": 2, "solution_energy_eV": {"r²SCAN": 1.62, "PBEsol": 1.32, "RPBE": 2.02}, "barrier_eV": {"r²SCAN": 1.34, "PBEsol": 0.92, "RPBE": 0.99}, "top_over_the_element_eV": {"r²SCAN": 2.96, "PBEsol": 2.24, "RPBE": 3.01}, "end_over_start_eV": {"r²SCAN": 0.43, "PBEsol": -0.03, "RPBE": 0.21}, "log10_of_the_hop's_rate_per_s": {"100 °C": {"r²SCAN": -5.3, "PBEsol": 0.4, "RPBE": -0.5, "spread": 5.7}, "400 °C": {"r²SCAN": 3.1, "PBEsol": 6.2, "RPBE": 5.7, "spread": 3.1}}, "in_r²SCAN": {"start's_distance_from_the_void_Å": 0.8, "at_the_start": {"neighbours": {"N": {"count": 4, "shortest_Å": 1.92, "mean_Å": 2.01}, "W": {"count": 9, "shortest_Å": 2.65, "mean_Å": 3.2}}, "charge_e": 1.72, "volume_Å³": 13.2, "moment_μB": 0.0, "atoms_near": "N 1.22 -0.90 1.17; N -0.23 -1.27 -1.48; N 0.16 1.91 -0.49; N -0.85 0.65 1.90; W 2.15 1.23 -0.93; N -1.01 -2.47 1.10; W -0.10 -1.24 2.68; W -1.34 2.53 0.93; N -2.52 1.56 -0.59; W 0.67 -0.49 -3.10; W -1.57 -2.77 -0.79; W 2.57 0.08 2.03; N -0.33 1.25 -3.02; W -3.33 -0.18 -0.26; N 1.71 2.04 2.31; N 2.48 0.03 -2.50; W 1.11 -2.93 -1.62; W -1.13 2.76 -1.92"}, "host_atoms_displaced_over_1_Å_at_the_start": {"W": 1}, "rise_in_the_cell's_pressure_on_insertion_GPa": 0.44, "estimated_change_at_a_relaxed_volume_eV": {"solution_energy": -0.01, "barrier": 0.0}, "at_the_top": {"neighbours": {"N": {"count": 5, "shortest_Å": 1.96, "mean_Å": 2.2}, "W": {"count": 7, "shortest_Å": 2.59, "mean_Å": 3.01}}, "charge_e": 1.62, "volume_Å³": 13.5, "moment_μB": 0.0, "atoms_near": "N 0.75 -1.78 -0.34; N 0.80 1.52 1.04; N 0.28 1.22 -1.59; N -1.70 1.27 0.75; W 1.69 -0.40 -1.92; N -2.17 -1.67 -0.01; W -0.52 2.76 -0.26; W 2.66 0.67 0.77; N 2.02 -0.66 2.08; W -2.72 -0.27 1.30; W -0.92 0.42 -3.04; W -0.78 -3.18 0.40; W -0.54 2.14 2.44; N -0.16 0.32 3.42; N -2.64 0.54 -2.15; N 3.34 -0.41 -0.86; N -0.36 -2.59 2.31"}, "moving_most_across_the_top": "the guest", "at_the_end": {"neighbours": {"N": {"count": 5, "shortest_Å": 1.96, "mean_Å": 2.16}, "W": {"count": 6, "shortest_Å": 2.65, "mean_Å": 2.83}}, "charge_e": 1.5, "volume_Å³": 13.4, "moment_μB": 0.0}, "jump_Å": 2.62, "neighbours_left_behind": 8, "other_atoms_that_moved_over_1_Å": [], "band": [[0.0, 0.0], [0.4, 0.2], [0.6, 0.53], [1.1, 1.02], [1.7, 1.36], [2.0, 1.17], [2.4, 1.25], [2.6, 0.56], [2.6, 0.59]], "band's_warnings": ["neb_end_point"], "other_bands'_tops_eV": ["1.46", "1.56", "1.61 (unfinished)", "1.92 (unfinished)", "2.41 (unfinished)"], "moved_with_spin": false, "rise_in_the_cell's_pressure_from_start_to_top_GPa": 0.09}}, {"cell": 2, "solution_energy_eV": {"r²SCAN": 0.34, "PBEsol": -0.12, "RPBE": 0.67}, "barrier_eV": {"r²SCAN": 1.72, "PBEsol": 1.31, "RPBE": 1.18}, "top_over_the_element_eV": {"r²SCAN": 2.06, "PBEsol": 1.2, "RPBE": 1.85}, "end_over_start_eV": {"r²SCAN": 0.85, "PBEsol": 0.63, "RPBE": 0.37}, "log10_of_the_hop's_rate_per_s": {"100 °C": {"r²SCAN": -10.3, "PBEsol": -4.9, "RPBE": -3.0, "spread": 7.3}, "400 °C": {"r²SCAN": 0.3, "PBEsol": 3.3, "RPBE": 4.3, "spread": 4.0}}, "in_r²SCAN": {"start's_distance_from_the_void_Å": 0.9, "at_the_start": {"neighbours": {"N": {"count": 3, "shortest_Å": 2.05, "mean_Å": 2.09}, "W": {"count": 8, "shortest_Å": 2.72, "mean_Å": 2.9}}, "charge_e": 1.04, "volume_Å³": 14.1, "moment_μB": 0.0, "atoms_near": "N 0.66 -1.83 -0.65; N -0.45 2.00 0.39; N -0.73 0.17 -2.00; W -1.95 1.27 1.40; W 0.82 -0.41 2.58; W 2.46 -1.21 0.29; N 2.69 0.85 -0.30; W -2.36 -1.57 0.48; W 1.59 2.37 0.47; W 0.15 -2.70 1.15; W 0.83 1.03 -2.80; N 1.56 1.48 2.26; W -0.37 -1.85 -2.54; N 0.97 2.64 -1.60; N -3.22 0.42 -0.01; N -2.29 -1.76 -1.52; N -2.42 -0.54 2.32"}, "host_atoms_displaced_over_1_Å_at_the_start": {}, "rise_in_the_cell's_pressure_on_insertion_GPa": -0.12, "estimated_change_at_a_relaxed_volume_eV": {"solution_energy": 0.0, "barrier": -0.06}, "at_the_top": {"neighbours": {"N": {"count": 5, "shortest_Å": 1.93, "mean_Å": 2.14}, "W": {"count": 9, "shortest_Å": 2.63, "mean_Å": 3.22}}, "charge_e": 1.88, "volume_Å³": 13.0, "moment_μB": 0.0, "atoms_near": "N 0.94 -0.38 1.64; N -0.50 1.82 0.57; N -1.77 -0.60 -0.72; N 0.94 -1.15 -1.54; W -0.77 -0.46 -2.47; N 1.72 1.97 -0.52; W -0.01 1.28 2.62; W 1.79 0.63 -2.22; W 2.90 0.85 0.80; N -1.97 0.90 2.36; N 1.56 -2.82 0.33; N -0.97 -2.82 1.33; W 0.90 -2.42 2.22; W -1.86 -2.79 -0.63; W 2.83 -1.73 -0.79; N 0.01 1.40 -3.20; W 0.51 3.51 0.00"}, "moving_most_across_the_top": "the guest", "at_the_end": {"neighbours": {"N": {"count": 4, "shortest_Å": 1.93, "mean_Å": 2.01}, "W": {"count": 8, "shortest_Å": 2.69, "mean_Å": 3.09}}, "charge_e": 1.66, "volume_Å³": 12.8, "moment_μB": 0.0}, "jump_Å": 3.19, "neighbours_left_behind": 8, "other_atoms_that_moved_over_1_Å": ["W 1.3", "W 1.2"], "band": [[0.0, 0.0], [0.1, 0.28], [0.6, 1.19], [1.0, 1.34], [1.2, 1.53], [1.3, 0.58], [1.6, 0.79], [2.3, 1.53], [2.7, 1.77], [3.1, 1.1], [3.2, 0.93]], "other_bands'_tops_eV": ["2.31 (unfinished)", "2.38 (unfinished)", "2.65 (unfinished)", "3.31 (unfinished)"], "moved_with_spin": false, "rise_in_the_cell's_pressure_from_start_to_top_GPa": 1.89}}, {"cell": 3, "solution_energy_eV": {"r²SCAN": 0.37, "PBEsol": -0.01, "RPBE": 0.58}, "barrier_eV": {"r²SCAN": 1.63, "PBEsol": 1.33, "RPBE": 1.48}, "top_over_the_element_eV": {"r²SCAN": 2.0, "PBEsol": 1.32, "RPBE": 2.06}, "end_over_start_eV": {"r²SCAN": -0.11, "PBEsol": 0.09, "RPBE": -0.3}, "log10_of_the_hop's_rate_per_s": {"100 °C": {"r²SCAN": -9.1, "PBEsol": -5.1, "RPBE": -7.1, "spread": 4.0}, "400 °C": {"r²SCAN": 1.0, "PBEsol": 3.2, "RPBE": 2.1, "spread": 2.2}}, "in_r²SCAN": {"start's_distance_from_the_void_Å": 1.5, "at_the_start": {"neighbours": {"N": {"count": 4, "shortest_Å": 2.0, "mean_Å": 2.03}, "W": {"count": 8, "shortest_Å": 2.7, "mean_Å": 3.01}}, "charge_e": 1.54, "volume_Å³": 12.6, "moment_μB": 0.0, "atoms_near": "N -0.75 -1.53 1.03; N -0.96 1.07 -1.39; N 1.81 -0.67 -0.63; N -1.30 1.19 1.12; W 0.38 1.75 2.02; W -1.47 -2.18 -0.77; W 2.57 0.36 1.01; W 0.11 -0.86 2.79; W 0.93 -1.71 -2.24; W -1.03 2.83 -0.27; N -2.93 -0.53 -0.63; N -1.01 -1.28 -2.69; N 2.12 2.41 0.84; W -3.16 0.82 0.96; N 1.33 0.32 -3.17; N 0.84 3.20 -1.04; W -0.82 0.70 -3.41"}, "host_atoms_displaced_over_1_Å_at_the_start": {}, "rise_in_the_cell's_pressure_on_insertion_GPa": 1.03, "estimated_change_at_a_relaxed_volume_eV": {"solution_energy": -0.02, "barrier": -0.01}, "at_the_top": {"neighbours": {"N": {"count": 4, "shortest_Å": 1.96, "mean_Å": 2.04}, "W": {"count": 9, "shortest_Å": 2.72, "mean_Å": 3.08}}, "charge_e": 1.41, "volume_Å³": 13.6, "moment_μB": 0.0, "atoms_near": "N 0.19 0.97 -1.70; N 0.05 0.72 1.83; N 0.28 -1.93 0.80; N -1.65 -0.83 -1.08; W -2.07 0.52 1.68; W -0.35 -2.47 -1.12; W 0.11 2.76 -0.70; W -1.91 1.00 -1.91; W 1.04 -0.99 2.55; W 1.68 1.80 1.73; N 2.92 -1.02 -0.97; N 0.11 -1.48 -2.96; W -1.31 -2.47 2.07; W 3.44 0.05 0.63; N 0.39 3.26 1.30; N -0.86 -0.85 3.33"}, "moving_most_across_the_top": "W, 2.7 Å from the guest", "at_the_end": {"neighbours": {"N": {"count": 3, "shortest_Å": 1.98, "mean_Å": 2.02}, "W": {"count": 11, "shortest_Å": 2.55, "mean_Å": 3.12}}, "charge_e": 1.21, "volume_Å³": 13.3, "moment_μB": 0.0}, "jump_Å": 2.49, "neighbours_left_behind": 5, "other_atoms_that_moved_over_1_Å": ["W 2.1"], "band": [[0.0, 0.0], [0.1, 0.17], [0.4, 0.3], [0.9, 1.21], [1.1, 1.7], [1.2, 1.16], [1.3, 0.72], [1.4, 0.41], [1.6, 0.07], [2.3, 0.27], [2.5, -0.01]], "other_bands'_tops_eV": ["2.24", "4.60 (unfinished)"], "moved_with_spin": false, "rise_in_the_cell's_pressure_from_start_to_top_GPa": 0.18}}, {"cell": 3, "solution_energy_eV": {"r²SCAN": -0.27, "RPBE": -0.3}, "barrier_eV": {"r²SCAN": 1.45, "PBEsol": 1.23, "RPBE": 1.4}, "top_over_the_element_eV": {"r²SCAN": 1.17, "PBEsol": 0.41, "RPBE": 1.1}, "end_over_start_eV": {"r²SCAN": 1.32, "PBEsol": 1.02, "RPBE": 1.13}, "log10_of_the_hop's_rate_per_s": {"100 °C": {"r²SCAN": -6.6, "PBEsol": -3.7, "RPBE": -6.0, "spread": 2.9}, "400 °C": {"r²SCAN": 2.3, "PBEsol": 3.9, "RPBE": 2.7, "spread": 1.6}}, "in_r²SCAN": {"start's_distance_from_the_void_Å": 3.5, "at_the_start": {"neighbours": {"N": {"count": 3, "shortest_Å": 1.96, "mean_Å": 2.0}, "W": {"count": 9, "shortest_Å": 2.77, "mean_Å": 3.13}}, "charge_e": 1.28, "volume_Å³": 15.4, "moment_μB": 0.0}, "host_atoms_displaced_over_1_Å_at_the_start": {"N": 4, "W": 1}, "rise_in_the_cell's_pressure_on_insertion_GPa": 2.56, "estimated_change_at_a_relaxed_volume_eV": {"solution_energy": -0.1, "barrier": 0.05}, "at_the_top": {"neighbours": {"N": {"count": 4, "shortest_Å": 1.93, "mean_Å": 2.08}, "W": {"count": 8, "shortest_Å": 2.76, "mean_Å": 3.09}}, "charge_e": 1.47, "volume_Å³": 14.2, "moment_μB": 0.0, "atoms_near": "N -0.51 1.58 0.99; N -0.92 -1.44 1.16; N 0.75 0.81 -1.82; N 1.37 -1.64 -0.53; W -0.86 0.02 -2.62; W -2.27 -1.60 -0.36; W 0.67 -2.76 0.94; W -2.73 0.86 -0.87; W 2.21 -0.65 -2.08; W 1.24 2.40 1.65; W 1.81 -0.60 2.74; N -1.15 -2.90 -1.27; W 1.84 2.52 -1.69; N 0.69 1.19 3.30"}, "moving_most_across_the_top": "N, 1.9 Å from the guest", "at_the_end": {"neighbours": {"N": {"count": 3, "shortest_Å": 1.95, "mean_Å": 2.06}, "W": {"count": 9, "shortest_Å": 2.56, "mean_Å": 3.0}}, "charge_e": 1.17, "volume_Å³": 13.9, "moment_μB": 0.0}, "jump_Å": 1.94, "neighbours_left_behind": 6, "other_atoms_that_moved_over_1_Å": ["N 1.7", "N 1.2", "W 1.2", "N 1.1", "N 1.1", "N 1.0"], "band": [[0.0, 0.0], [0.2, 0.36], [0.2, 1.42], [0.6, 0.97], [0.6, 0.86], [0.6, 0.8], [0.5, 0.79], [0.5, 0.84], [0.6, 0.27], [0.8, 0.76], [1.9, 1.25]], "band's_warnings": ["neb_end_point"], "other_bands'_tops_eV": ["2.71 (unfinished)", "2.90 (unfinished)", "2.42 (unfinished)"], "moved_with_spin": false, "rise_in_the_cell's_pressure_from_start_to_top_GPa": -0.75}}], "run_times": ["a search for paths on the learned potential PET-MAD-S 1.6 (113 atoms): 4,017 s on 16 vCPUs (AMD EPYC).", "r²SCAN relaxations and elastic bands in our DFT code, for a guest in a void, 6 runs (113 atoms): 1,035 to 3,637 s each on 16 vCPUs (AMD EPYC).", "searches for saddles and their ends with a learned potential, and not DFT, 7 runs (113 atoms): 108 to 165 s each on one shared H100.", "r²SCAN relaxations and elastic bands in our DFT code, for a guest in a void, 8 runs (113 atoms): 23 to 169 s each on one H200.", "searches for lower electronic states, and single points in r²SCAN, PBEsol and RPBE, in our DFT code, 6 runs (112 to 113 atoms): 30 to 88 s each on one H200.", "a search for paths on the learned potential PET-MAD-S 1.6, 3 runs (113 atoms): 1,638 to 4,122 s each on 4 vCPUs (AMD EPYC).", "r²SCAN relaxations and elastic bands in our DFT code, for a guest in a void, 3 runs (113 atoms): 55 to 78 s each on one H100.", "searches for lower electronic states, and single points in r²SCAN, PBEsol and RPBE, in our DFT code, 4 runs (112 to 113 atoms): 30 to 88 s each on one H100.", "r²SCAN relaxation of an element's crystal in our DFT code (1 atoms): 9 s on 8 vCPUs (AMD EPYC).", "PBEsol relaxation of an element's crystal in our DFT code (1 atoms): 7 s on 8 vCPUs (AMD EPYC).", "RPBE relaxation of an element's crystal in our DFT code (1 atoms): 8 s on 8 vCPUs (AMD EPYC)."]}